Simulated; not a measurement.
{"formula": "TaNb5Sb2", "space_group": "P-4m2", "property": "Bader charges", "method": {"name": "r²SCAN, with Bader's analysis of the density", "program": "our DFT code", "known_error": "In our tests on over 100 crystals, our DFT code's and VASP's mean charges of an element differed by 0.01 e in the median, and by about 0.3 e at most, in perchlorates, where our DFT code's match a calculation with all the electrons."}, "notes": ["A Bader charge is not an oxidation state: in a salt it's usually smaller, and in an alloy it also counts how the atoms share the space.", "Our own script averages the atoms' charges, and gives any maximum of the density on a bond between two like atoms of a non-metal or metalloid to those atoms.", "Electrons between the atoms, as in an electride, count as an atom's unless the density has a maximum there.", "The values leave out spin–orbit coupling."], "structure": {"cell": {"a": 5.274, "c": 5.288}, "sites": [["Ta", "1a", 0, 0, 0], ["Nb", "1d", 0, 0, 0.5], ["Nb", "4k", 0.2496, 0.5, 0.2487], ["Sb", "2g", 0, 0.5, 0.7493]], "relaxed_in": "r²SCAN", "starting_structure": "a calculated one from the Open Quantum Materials Database"}, "values": {"mean_charges_e": {"Ta": 0.27, "Nb": 0.4, "Sb": -1.12}, "mean_basin_volumes_Å3": {"Ta": 17.8, "Nb": 16.7, "Sb": 23.0}}, "ground_state": {"method": "r²SCAN", "program": "our DFT code", "energy_above_hull_meV_per_atom": 1, "magnetic_order": "none"}, "run_times": {"this_property": ["Our DFT code, r²SCAN single point with Bader charges (8 atoms, 588 k-points): 38 s on 4 vCPUs (AMD EPYC)."]}}